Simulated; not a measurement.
{"formula": "SrTa2V2O11", "space_group": "Cm", "property": "Seebeck coefficient against doping and temperature", "of": {"carriers": "electrons"}, "method": {"name": "Boltzmann equation at a constant relaxation time, on r²SCAN's bands with spin–orbit coupling", "program": "The DFT code and BoltzTraP2 26.3.1", "known_error": "In our only tests with gaps over 1 eV in r²SCAN, on three oxides and TiCoSb, whose gaps reach 2.2 eV, it fell short of all 14 measured coefficients, typically by a third. Our checks add no k-points between the lines that a note describes, so a value can occasionally be off by several times what they show, above all where many bands cross near an edge, as in a supercell."}, "notes": ["Each mass is that of one parabolic band with as many electrons and the same conductivity or Seebeck coefficient.", "The values without an axis are for grains of all orientations side by side. In so low a symmetry the axes are the conductivity's principal ones, which are found anew at each doping and temperature.", "While one sign of carrier conducts, the coefficient depends on how the relaxation time changes with energy, and not on its length. The second set of values has scattering in proportion to the density of states, which in doped crystals missed measurements by more, nearly always falling short, and sometimes had the wrong sign.", "Doping only moves the Fermi level in the static crystal's bands, which is crude at 10²¹ per cm³. Phonon drag and polarons are left out, and whether the crystal can be so doped or so heated isn't calculated.", "The remaining notes are on the crystal's structure and ground state.", "In our tests on thirteen oxides of pentavalent V, the gap in r²SCAN was from 13% narrower than the measured one to 30% wider, and more often wider."], "caution": "Some of these results are doubtful; see the notes after them.", "values": {"net_doping_per_cm3": [1e+18, 1e+19, 1e+20, 1e+21], "seebeck_coefficient_microvolt_per_K": {"300 K": [-516, -320, -143, -52], "600 K": [-625, -427, -239, -108], "900 K": [-702, -504, -311, -150]}, "seebeck_coefficient_with_scattering_by_density_of_states_microvolt_per_K": {"300 K": [-456, -260, -85, 21], "600 K": [-548, -350, -160, -11], "900 K": [-613, -415, -220, -53]}, "seebeck_coefficient_by_axis_microvolt_per_K": {"best conducting": {"300 K": [-522, -326, -149, -50], "600 K": [-630, -433, -244, -107], "900 K": [-705, -507, -314, -149]}, "second": {"300 K": [-517, -321, -145, -56], "600 K": [-630, -433, -245, -116], "900 K": [-710, -512, -319, -157]}, "third": {"300 K": [-489, -292, -106, -28], "600 K": [-572, -374, -182, -48], "900 K": [-638, -440, -245, -83]}}, "conductivity_over_relaxation_time_1e18_per_ohm_m_s": {"300 K": [0.023, 0.23, 2.1, 11], "600 K": [0.017, 0.17, 1.6, 10], "900 K": [0.012, 0.12, 1.1, 8.5]}, "conductivity_over_relaxation_time_by_axis_1e18_per_ohm_m_s": {"best conducting": {"300 K": [0.034, 0.33, 3.1, 18], "600 K": [0.026, 0.25, 2.4, 16], "900 K": [0.018, 0.18, 1.8, 13]}, "second": {"300 K": [0.027, 0.27, 2.4, 14], "600 K": [0.02, 0.2, 1.9, 13], "900 K": [0.015, 0.15, 1.4, 11]}, "third": {"300 K": [0.009, 0.088, 0.69, 1.6], "600 K": [0.0047, 0.046, 0.39, 1.4], "900 K": [0.0025, 0.025, 0.23, 1.2]}}, "fermi_level_above_the_conduction_band_bottom_eV": {"300 K": [-0.09, -0.03, 0.05, 0.2], "600 K": [-0.25, -0.13, 0.0, 0.17], "900 K": [-0.45, -0.27, -0.08, 0.13]}, "conductivity_mass_in_electron_masses": {"300 K": [1.2, 1.2, 1.4, 2.5], "600 K": [1.7, 1.7, 1.8, 2.8], "900 K": [2.4, 2.4, 2.5, 3.3]}, "seebeck_mass_in_electron_masses": {"300 K": [1.2, 1.2, 1.2, 1.7], "600 K": [1.4, 1.4, 1.4, 2.0], "900 K": [1.7, 1.7, 1.7, 2.0]}, "highest_power_factor_over_relaxation_time_1e10_W_per_m_K2_s": {"300 K": 4.3, "600 K": 12, "900 K": 19}, "doping_at_that_power_factor_per_cm3": {"300 K": 9e+19, "600 K": 1e+21, "900 K": 1e+21}, "seebeck_coefficient_at_that_power_factor_microvolt_per_K": {"300 K": -148, "600 K": -108, "900 K": -150}, "gap_of_these_bands_eV": 3.1}, "structure": {"cell": {"a": 9.527, "b": 5.549, "c": 9.514, "beta": 109.22}, "sites": [["Sr", "2a", 0, 0, 0], ["Ta", "2a", 0.0859, 0, 0.3893], ["Ta", "2a", 0.8267, 0, 0.6119], ["V", "2a", 0.3656, 0, 0.1852], ["V", "2a", 0.5732, 0, 0.8155], ["O", "2a", 0.2314, 0, 0.2703], ["O", "2a", 0.2725, 0, 1.0067], ["O", "2a", 0.5995, 0, -0.0059], ["O", "2a", 0.746, 0, 0.7883], ["O", "2a", 0.9286, 0, 0.4703], ["O", "4b", 0.1931, 0.2504, 0.5156], ["O", "4b", 0.4743, 0.2596, 0.2268], ["O", "4b", 0.4739, 0.2594, 0.7453]], "relaxed_in": "r²SCAN", "starting_structure": "a calculated one from the Open Quantum Materials Database"}, "ground_state": {"method": "r²SCAN", "program": "dft", "energy_above_hull_meV_per_atom": 0, "magnetic_order": "none"}, "notes_on_the_results": {"notes": ["The bands have a gap of 3.10 eV, against a gap of 3.17 eV without spin–orbit coupling.", "Within 0.3 eV of their bottom, the conduction bands have minima at Γ (one valley) and at Γ (one valley, 0.18 eV higher).", "The sums count the calculated bands' states within 1.2 eV of the band edges, with BoltzTraP2's limit on the Fermi function's argument (fd._FD_XMAX) set to 60. For the second set, our script finds the mean squared velocity at each energy in bins of 0.005 meV, on up to eight randomly shifted k-meshes.", "BoltzTraP2 interpolated the bands from 349 k-points that symmetry leaves distinct, and misses further points near the edges by about 1 meV. The crystal's lattice planes lie up to 9.0 Å apart, so each k-point near a band edge was put on a line of 12 across the zone, at right angles to those planes. As a check, the sums were repeated with lines of half as many, and with a Fourier series that is smoother from one line to the next, each time with other random shifts. That changes the given tables of Seebeck coefficients and conductivities by 1% or less, with a coefficient's size taken as at least 86 μV/K and at most 500.", "The highest power factor is sought among the dopings of 10¹⁷ to 10²¹ per cm³ that give the coefficient the carriers' own sign, and leave the Fermi level within 0.5 eV of the gap. At 600 and 900 K it is still rising at one of those limits."]}, "run_times": {"this_property": ["r²SCAN+SOC single point with band energies, 4 runs (16 atoms, 32 k-points): from 41 s (bands at 62 k-points) to 2.1 min (bands at 130 k-points) on 16 vCPUs, summing to 4.8 min.", "BoltzTraP2, band interpolation and Boltzmann transport, 3 runs (16 atoms, 30 bands): from 31 s (349 irreducible k-points) to 41 s (178 irreducible k-points) on 4 vCPUs (AMD EPYC), summing to 1.8 min.", "BoltzTraP2, band interpolation and search for valleys (16 atoms, 30 bands, 95 irreducible k-points): 3 s on 4 vCPUs (AMD EPYC).", "Together these used 85 vCPU-minutes."]}}